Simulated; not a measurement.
{"formula": "TiGe", "space_group": "Pnma", "property": "plasma frequency and Fermi velocity", "method": {"name": "r²SCAN", "program": "The DFT code and BoltzTraP2 26.3.1", "known_error": "In our tests on 28 metals, its plasma frequencies missed the measured ones by 13% in the median and were mostly too high, most of all in the magnets Fe and FeSn, at 1.7 and 2.6 times the measured."}, "notes": ["BoltzTraP2 interpolated the bands from 4860 irreducible k-points. The sums over the Fermi surface are at 300 K, without spin–orbit coupling. The plasma frequency is Drude's, unscreened. All electrons are taken to have one mean free path λ, which isn't calculated. Correlations that make electrons heavier are left out."], "structure": {"cell": {"a": 6.689, "b": 3.732, "c": 5.108}, "sites": [["Ti", "4c", 0.1772, 0.25, 0.1341], ["Ge", "4c", 0.0503, 0.25, 0.6594]], "relaxed_in": "r²SCAN", "starting_structure": "a calculated one, made by putting other elements into a structure from the Materials Project or the Crystallography Open Database and relaxing it with the learned potential PET-OMat"}, "values": {"plasma_frequency_eV": 2.02, "rms_fermi_velocity_1e5_m_per_s": 3.53, "resistivity_times_mean_free_path_1e-16_ohm_m2": 44.8, "lowest_plasma_frequency_eV": 1.98, "highest_plasma_frequency_eV": 2.06, "resistivity_times_mean_free_path_along_best_axis_1e-16_ohm_m2": 43.7, "resistivity_times_mean_free_path_along_worst_axis_1e-16_ohm_m2": 45.8}, "ground_state": {"method": "r²SCAN", "program": "dft", "energy_above_hull_meV_per_atom": 35, "magnetic_order": "none"}, "notes_on_the_results": {"notes": ["The plasma frequency is 2.06 eV along c, 2.01 along b and 1.98 along a, with a root mean square of 2.02. On their own k-mesh, these sums have 0.20 states per eV and atom at the Fermi level.", "The resistivity times λ is 43.7 × 10⁻¹⁶ Ω m² along b, 45.1 along c and 45.8 along a, with a harmonic mean of 44.8."]}, "run_times": {"this_property": ["r²SCAN single point with band energies, 6 runs (8 atoms, 360 k-points): from 13 s (bands at 260 k-points) to 30 s (bands at 320 k-points) on 4 vCPUs, summing to 2.1 min.", "r²SCAN single point with band energies, 4 runs (8 atoms, 360 k-points): from 14 s (bands at 320 k-points) to 28 s (bands at 1,620 k-points) on 16 vCPUs, summing to 75 s.", "r²SCAN single point with band energies (8 atoms, 360 k-points, bands at 1,620 k-points): 3 s on one H100 GPU.", "BoltzTraP2, band interpolation and Boltzmann transport, 4 runs (8 atoms): from 3 s (6 bands, 105 irreducible k-points) to 20 s (7 bands, 1,796 irreducible k-points) on 4 vCPUs (Intel Xeon), summing to 33 s.", "BoltzTraP2, band interpolation and Boltzmann transport (8 atoms, 7 bands, 4,860 irreducible k-points): 79 s on 32 vCPUs (Intel Xeon).", "Together these used 73 vCPU-minutes and 3 s of an H100."]}}